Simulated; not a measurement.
{"reaction": "[Zn(H₂O)₆]²⁺ + C₁₀H₈N₂ ⇌ [Zn(C₁₀H₈N₂)(H₂O)₄]²⁺ + 2 H₂O", "what": "Binding of C₁₀H₈N₂, to give Zn(II) with 1 × 2,2′-bipyridine, at a net charge of +2", "ligand": {"name": "2,2′-bipyridine", "as_a_neutral_molecule": "C₁₀H₈N₂", "SMILES_without_its_movable_protons,_and_with_its_donors_numbered": "[n:1]1ccccc1-c1cccc[n:2]1"}, "about": "An equilibrium in water at 25 °C and infinite dilution, of the sort that decides what wet etches, cleans and polishes dissolve and keep in solution. A complex here has one central atom, and is given in its lowest form found, with whatever number of bound waters that has. Ions and ligands are crossed to fill series, so many of these species would really precipitate, polymerise or react further, or form too slowly to be seen, and none of that is considered.", "series": ["Binding of C₁₀H₈N₂, to give M(II) with 1 × 2,2′-bipyridine, at a net charge of +2", "Binding of L, with a charge of 0, to give Zn(II) with 1 × L, at a net charge of +2", "Binding of C₁₀H₈N₂, to give Zn(II) with n × 2,2′-bipyridine, at a net charge of +2"], "method": {"solvent": "There are two models of the water, both inside a continuum. The fuller one gives each solute 12 explicit outer waters, beyond any that are bound to its centre. The other has no outer waters. The continuum has no hydrogen bonds, and hydrates small or highly charged ions too weakly, so without outer waters a reaction that neutralises charge is often too favourable by many powers of ten.", "structures": "The learned potential OrbMol-v2, with a cheap continuum and corrections from DFT, searched the number of bound waters, the donors, the protons' places, the shape and the conformation. The lowest forms were then relaxed in B3LYP-D4 by PySCF, in C-PCM water with SMD's radii, with def2-SVP on H to F, def2-TZVP on heavier atoms (less the main groups' f functions), and diffuse functions on N, chalcogens and halogens. They were ranked by their free energy in ωB97M-V, the main method, less 8 kJ/mol for each bound water, which is our estimate of its gain from outer waters. The lowest was given outer waters, as were any close second and any likely form with one or two more bound waters, which may last only among outer ones. The lowest of those was then taken, by that method and the potential's vibrations, or by DFT's own where those were in doubt. It's used in every method. The model with no outer waters uses the form from which that cluster was begun, which needn't be its own lowest. Except under its clusters, a species is described below as it is with no outer waters.", "outer_waters": "The learned potential searched about 250 arrangements of the outer waters on that form, and B3LYP-D4 relaxed the whole of the likeliest cluster in which the solute keeps its protons and ligands. Its vibrations are from one-sided differences of DFT's forces, less the potential's estimate of their anharmonic error. A solute X has the chemical potential of X(H₂O)₁₂, less that of (H₂O)₁₂ at a twelfth of the liquid's concentration. One minimum so stands for the liquid's many arrangements. Bound waters may come off as it relaxes, which leaves more than 12 outer ones, and those further ones are subtracted at water's own chemical potential. The solute's conformation isn't searched again among the waters, so it may keep an inner hydrogen bond that they would really open. A free ligand, or an ion with only water's ligands, usually has the mean of two or three independent searches. Any CCSD(T) value with outer waters is ωB97M-V's, plus what CCSD(T) changes in the reaction without them, in which each proton is for this counted as H₃O⁺ less H₂O. There is none if a species has another form among the waters.", "free_energies": "All methods share the terms for nuclear motion: a rigid rotor with B3LYP-D4's unscaled harmonic vibrations, from differences of its forces, with Grimme's free-rotor entropy for modes under about 100 cm⁻¹. Small imaginary wavenumbers, which waters' nearly free turns often give, count as real. The terms include the spin's multiplicity and the symmetry number, which for a complex and its clusters is that of its donors on the nearest ideal polyhedron, halved if it's chiral and its ligand isn't. A linear complex has the whole molecule's, if that is larger. Other forms, conformers and orbital degeneracy aren't counted. Solutes are at 1 mol/L, and water is the pure liquid.", "energies": "Final energies are single points by PySCF, in the def2-TZVPD basis with density fitting, in SMD's continuum of water at 25 °C, with SMD18's radii for Br and I and at least 2 Å for each metal. Elements past Kr have def2's scalar-relativistic core potentials, and there is no other relativity, no spin–orbit coupling and no counterpoise correction. The second continuum is C-PCM, with 1.2 times the van der Waals radii (1.32 Å for H, and at least 2.4 Å for metals) and no surface tensions. The values in a vacuum are on the same structures. There most ions with two or more negative charges don't bind their last electrons, which only the basis holds in.", "water": "With outer waters, a water molecule's chemical potential is the step from (H₂O)₁₂ to (H₂O)₁₃, by the means of about 16 searches of each. Without them, it's that of one molecule in the continuum, at 55.34 mol/L.", "properties": "Charges, spins and Wiberg's bond orders are of ωB97M-V's orbitals in SMD, in intrinsic atomic orbitals that are built on the free atoms' Hartree–Fock orbitals. The frontier levels are that calculation's too, where the lowest empty one is often a diffuse state, and the dipole is about the centre of mass.", "tests": "Of 464 species that were searched again with twice the starts, 13 came out over 14 kJ/mol lower with outer waters, which is 2.5 powers of ten in a constant, and 13 as much higher. The largest fall was 25 kJ/mol. Of 925 searches of outer waters on ions that had several, 1 ended over 25 kJ/mol above their middle one, or the lower of two. Such a stray is left out, but wouldn't be noticed in a complex with a ligand, which nearly always has only one. In 189 reactions with no outer waters, ωB97M-V/def2-QZVPPD was 2.9 kJ/mol from the main method on average (4.2% of their free energies' mean size). In 189 reactions with no outer waters, ωB97M-V by Psi4 was 0.9 kJ/mol from the main method on average (1.3% of their free energies' mean size).", "runs": "The runs below include those on rival forms, whose warnings needn't apply to the forms that are used."}, "results": [{"model": "with 12 outer waters", "equation": "[Zn(H₂O)₆]²⁺ + C₁₀H₈N₂ ⇌ [Zn(C₁₀H₈N₂)(H₂O)₄]²⁺ + 2 H₂O", "known_error": "Against 553 binding constants that were measured, or follow from measured constants, ωB97M-V's values with 12 outer waters were 2.5 powers of ten off on average (50% of their mean size), with a mean error of +1.8. The other methods' average misses were: PBE0-D3(BJ) 3.3, r²SCAN-D4 2.9, CCSD(T) 2.5 (on 131). Between like-charged cases that differ only in the ion or the ligand, the 2741 changes were off by 67% of their measured mean size, and 92% of the 1754 of a power of ten or more had the right sign. Within one oxidation state, the 2708 changes were off by 67% of their measured mean size, and 92% of the 1736 of a power of ten or more had the right sign. The check of ωB97M-V, whose marks were 2 powers of ten, 50% and 85%, was missed. For the 172 with a ligand that we class, like this one, as binding by two donors, the mean error was +2.3, with a standard deviation of 1.8. For the 78 with this case's charges, the mean error was +2.4, with a standard deviation of 1.8. For the 45 with this ion, the mean error was +2.7, with a standard deviation of 2.1. For the 3 with this ligand, the mean error was +3.6.", "scatter": "Independent searches of one solute's outer waters scatter by about 6 kJ/mol, which here is a standard deviation of about 1.3 in the value.", "log₁₀ K of binding": {"ωB97M-V": 8.5, "PBE0-D3(BJ)": 9.8, "r²SCAN-D4": 8.2}, "agreement": "The 3 methods agree in sign, and span 1.6, or 19% of ωB97M-V's value. They share the structures and the model of the water, whose errors aren't in that spread."}, {"model": "with no outer waters", "equation": "[Zn(H₂O)₆]²⁺ + C₁₀H₈N₂ ⇌ [Zn(C₁₀H₈N₂)(H₂O)₄]²⁺ + 2 H₂O", "known_error": "Against 553 binding constants that were measured, or follow from measured constants, ωB97M-V's values with no outer waters were 9.3 powers of ten off on average (185% of their mean size), with a mean error of +9.3. The other methods' average misses were: PBE0-D3(BJ) 10.0, r²SCAN-D4 10.1, LC-ωPBE-D3(BJ) 10.4, CCSD(T) 9.1 (on 188). Between like-charged cases that differ only in the ion or the ligand, the 2741 changes were off by 121% of their measured mean size, and 93% of the 1754 of a power of ten or more had the right sign. Within one oxidation state, the 2708 changes were off by 120% of their measured mean size, and 93% of the 1736 of a power of ten or more had the right sign. The check of ωB97M-V, whose marks were 2 powers of ten, 50% and 85%, was missed. For the 172 with a ligand that we class, like this one, as binding by two donors, the mean error was +9.8, with a standard deviation of 4.6. For the 78 with this case's charges, the mean error was +4.3, with a standard deviation of 3.5. For the 45 with this ion, the mean error was +8.0, with a standard deviation of 5.3. For the 3 with this ligand, the mean error was +4.7.", "log₁₀ K of binding": {"ωB97M-V": 9.6, "PBE0-D3(BJ)": 11.0, "r²SCAN-D4": 9.9, "LC-ωPBE-D3(BJ)": 12.0}, "agreement": "The 4 methods agree in sign, and span 2.4, or 25% of ωB97M-V's value. They share the structures and the model of the water, whose errors aren't in that spread.", "in_another_continuum": {"ωB97M-V in C-PCM": 11.1}}], "free_energy's_parts_kJ_per_mol": {"ωB97M-V energy in a vacuum": -176.3, "ωB97M-V SMD solvation": 127.6, "B3LYP-D4 nuclear motion, with spin and symmetry": -6.2, "total with no outer waters": -54.8, "ωB97M-V change to the model with outer waters": 6.4, "total with 12 outer waters": -48.4}, "species": [{"species": "[Zn(H₂O)₆]²⁺", "spin": "singlet", "coordination_number": 6, "shape": "octahedral", "bonds_to_the_centre": [{"donor": "H₂O", "B3LYP-D4_lengths_Å": [2.12, 2.12, 2.121, 2.125, 2.128, 2.128], "ωB97M-V_bond_orders": [0.11, 0.11, 0.11, 0.11, 0.11, 0.11]}], "ωB97M-V_charges_e": {"Zn": 1.58, "H₂O, on average": 0.07}, "most_positive_proton": {"on": "O", "ωB97M-V_charge_e": 0.436, "B3LYP-D4_bond_length_Å": 0.971}, "ωB97M-V_levels_eV": {"highest filled": -12.048, "lowest empty": 0.319}, "ωB97M-V_dipole_D": 6.14, "ωB97M-V_SMD_solvation_energy_kJ_per_mol": -912.2, "B3LYP-D4_zero_point_energy_kJ_per_mol": 382.4, "B3LYP-D4_symmetric_stretch_of_the_bonds_to_the_centre_cm⁻¹": 347, "symmetry_number": 24, "searched": {"relaxations by the learned potential": 264, "constitutions ranked by DFT": 9, "forms that DFT began to relax": 6}, "other_forms": [{"form": "[Zn(H₂O)₅]²⁺", "spin": "singlet", "shape": "trigonal bipyramidal", "donors": {"H₂O": 5}, "free_energy_above_it_with_no_outer_waters_kJ_per_mol": {"ωB97M-V": 15.4, "PBE0-D3(BJ)": 12.4, "r²SCAN-D4": 18.5, "LC-ωPBE-D3(BJ)": 10.0}}], "its_clusters_with_outer_waters": [{"hydrogen_bonds_given_to_the_outer_waters": 12, "hydrogen_bonds_taken_from_them": 5, "ωB97M-V_charge_on_them_e": 0.56, "B3LYP-D4_bonds_to_the_centre_Å": {"H₂O": [2.102, 2.126, 2.15, 2.161, 2.169, 2.171]}, "ωB97M-V_chemical_potential_less_that_with_no_outer_waters_kJ_per_mol": -14.2}, {"hydrogen_bonds_given_to_the_outer_waters": 12, "hydrogen_bonds_taken_from_them": 5, "ωB97M-V_charge_on_them_e": 0.54, "B3LYP-D4_bonds_to_the_centre_Å": {"H₂O": [2.125, 2.137, 2.139, 2.141, 2.162, 2.184]}, "ωB97M-V_chemical_potential_less_that_with_no_outer_waters_kJ_per_mol": -15.3}, {"hydrogen_bonds_given_to_the_outer_waters": 11, "hydrogen_bonds_taken_from_them": 4, "ωB97M-V_charge_on_them_e": 0.56, "B3LYP-D4_bonds_to_the_centre_Å": {"H₂O": [2.119, 2.123, 2.126, 2.138, 2.162, 2.198]}, "ωB97M-V_chemical_potential_less_that_with_no_outer_waters_kJ_per_mol": -17.9}]}, {"species": "C₁₀H₈N₂", "spin": "singlet", "ωB97M-V_most_negative_donor's_charge_e": -0.4, "ωB97M-V_levels_eV": {"highest filled": -8.95, "lowest empty": 0.47}, "ωB97M-V_dipole_D": 5.25, "ωB97M-V_SMD_solvation_energy_kJ_per_mol": -44.4, "B3LYP-D4_zero_point_energy_kJ_per_mol": 414.4, "symmetry_number": 2, "searched": {"relaxations by the learned potential": 176, "constitutions ranked by DFT": 1, "forms that DFT began to relax": 2}, "its_clusters_with_outer_waters": [{"hydrogen_bonds_given_to_the_outer_waters": 0, "hydrogen_bonds_taken_from_them": 2, "ωB97M-V_charge_on_them_e": -0.2, "ωB97M-V_chemical_potential_less_that_with_no_outer_waters_kJ_per_mol": 11.1}, {"hydrogen_bonds_given_to_the_outer_waters": 0, "hydrogen_bonds_taken_from_them": 2, "ωB97M-V_charge_on_them_e": -0.2, "ωB97M-V_chemical_potential_less_that_with_no_outer_waters_kJ_per_mol": 5.3}, {"hydrogen_bonds_given_to_the_outer_waters": 0, "hydrogen_bonds_taken_from_them": 2, "ωB97M-V_charge_on_them_e": -0.19, "ωB97M-V_chemical_potential_less_that_with_no_outer_waters_kJ_per_mol": 10.2}]}, {"species": "[Zn(C₁₀H₈N₂)(H₂O)₄]²⁺", "spin": "singlet", "coordination_number": 6, "shape": "octahedral", "opposite_each_other": ["H₂O and H₂O", "H₂O and ring N of C₁₀H₈N₂", "H₂O and ring N of C₁₀H₈N₂"], "bonds_to_the_centre": [{"donor": "ring N of C₁₀H₈N₂", "B3LYP-D4_lengths_Å": [2.105, 2.114], "ωB97M-V_bond_orders": [0.14, 0.14]}, {"donor": "H₂O", "B3LYP-D4_lengths_Å": [2.144, 2.154, 2.182, 2.185], "ωB97M-V_bond_orders": [0.11, 0.11, 0.09, 0.09]}], "ωB97M-V_charges_e": {"Zn": 1.55, "C₁₀H₈N₂": 0.19, "H₂O, on average": 0.07}, "most_positive_proton": {"on": "O", "ωB97M-V_charge_e": 0.433, "B3LYP-D4_bond_length_Å": 0.972}, "ωB97M-V_levels_eV": {"highest filled": -9.294, "lowest empty": -0.314}, "ωB97M-V_dipole_D": 12.32, "ωB97M-V_SMD_solvation_energy_kJ_per_mol": -767.3, "B3LYP-D4_zero_point_energy_kJ_per_mol": 676.3, "symmetry_number": 2, "searched": {"relaxations by the learned potential": 220, "constitutions ranked by DFT": 11, "forms that DFT began to relax": 9}, "other_forms": [{"form": "[Zn(C₁₀H₈N₂)(H₂O)₃]²⁺", "spin": "singlet", "shape": "trigonal bipyramidal", "donors": {"ring N of C₁₀H₈N₂": 2, "H₂O": 3}, "free_energy_above_it_with_no_outer_waters_kJ_per_mol": {"ωB97M-V": 7.6, "PBE0-D3(BJ)": 3.5, "r²SCAN-D4": 8.6, "LC-ωPBE-D3(BJ)": 1.2}}], "B3LYP-D4_harmonic_wavenumbers_cm⁻¹": "61i 54i 26 35 49 67 85 87 93 102 120 129 134 161 164 170 187 223 240 246 267 270 320 367 383 390 396 420 427 429 455 464 523 535 537 555 567 649 666 670 758 761 780 784 847 921 925 1003 1008 1041 1044 1047 1048 1057 1082 1094 1120 1136 1158 1169 1295 1318 1322 1343 1360 1457 1473 1506 1527 1576 1581 1582 1591 1623 1637 1650 1664 3206 3206 3215 3215 3226 3227 3232 3243 3743 3749 3750 3751 3818 3828 3828 3829", "B3LYP-D4_atoms_Å": "Zn 0.000 0.000 0.000; N 1.540 0.901 1.117; C 1.676 0.828 2.446; C 2.725 1.453 3.118; C 3.655 2.174 2.368; C 3.508 2.247 0.983; C 2.430 1.594 0.377; C 2.192 1.614 -1.093; C 3.025 2.297 -1.986; C 2.731 2.263 -3.349; C 1.617 1.549 -3.791; C 0.834 0.893 -2.842; N 1.117 0.929 -1.535; H 0.919 0.252 2.980; H 2.804 1.372 4.203; H 4.492 2.679 2.855; H 4.228 2.806 0.387; H 3.892 2.850 -1.629; H 3.370 2.792 -4.059; H 1.352 1.496 -4.848; H -0.046 0.319 -3.138; O -1.475 -0.862 -1.297; O 1.084 -1.886 -0.167; O -1.323 1.721 0.252; O -1.000 -0.887 1.689; H -1.965 -0.225 -1.843; H -2.153 -1.353 -0.806; H 0.593 -2.598 -0.607; H 1.369 -2.260 0.683; H -1.222 2.173 1.105; H -2.270 1.521 0.181; H -1.877 -0.515 1.878; H -1.133 -1.847 1.629", "its_clusters_with_outer_waters": [{"hydrogen_bonds_given_to_the_outer_waters": 7, "hydrogen_bonds_taken_from_them": 1, "ωB97M-V_charge_on_them_e": 0.46, "B3LYP-D4_bonds_to_the_centre_Å": {"ring N of C₁₀H₈N₂": [2.146, 2.153], "H₂O": [2.091, 2.124, 2.173, 2.205]}, "ωB97M-V_chemical_potential_less_that_with_no_outer_waters_kJ_per_mol": -18.6}], "the_first_cluster's_B3LYP-D4_atoms_Å": "Zn 0.000 0.000 0.000; N 1.719 0.766 1.031; C 2.057 0.452 2.287; C 3.093 1.097 2.962; C 3.789 2.106 2.296; C 3.440 2.424 0.984; C 2.394 1.725 0.369; C 1.974 1.975 -1.037; C 2.610 2.908 -1.865; C 2.173 3.053 -3.182; C 1.120 2.262 -3.643; C 0.533 1.362 -2.755; N 0.948 1.231 -1.492; H 1.471 -0.334 2.764; H 3.338 0.812 3.986; H 4.602 2.642 2.790; H 3.980 3.204 0.450; H 3.437 3.512 -1.496; H 2.658 3.776 -3.842; H 0.752 2.338 -4.667; H -0.298 0.726 -3.063; O -1.578 -0.486 -1.284; O 0.948 -1.841 -0.661; O -1.177 1.739 0.673; O -0.639 -1.048 1.733; H -2.128 0.249 -1.645; H -2.204 -1.202 -0.998; H 0.309 -2.542 -0.945; H 1.488 -2.250 0.033; H -0.811 2.149 1.496; H -2.061 1.373 0.932; H -1.004 -0.488 2.460; H -1.225 -1.841 1.707; O -1.827 0.515 3.656; H -2.634 0.636 3.120; H -2.111 0.105 4.508; O -1.563 3.564 -1.309; H -1.381 2.979 -0.531; H -2.070 4.310 -0.954; O -0.372 2.750 3.082; H -0.828 1.972 3.483; H 0.569 2.623 3.278; O -3.075 1.577 -2.331; H -2.563 2.387 -2.069; H -3.144 1.597 -3.297; O -2.497 -0.659 6.048; H -3.348 -1.126 6.032; H -2.589 -0.013 6.766; O -0.808 -5.292 0.912; H 0.092 -5.328 1.269; H -0.722 -4.847 0.036; O -5.190 1.063 -0.732; H -5.879 1.744 -0.763; H -4.497 1.334 -1.388; O -5.713 -1.616 -1.124; H -5.620 -0.643 -0.982; H -6.395 -1.900 -0.496; O -0.852 -3.768 -1.391; H -1.759 -3.392 -1.315; H -0.787 -4.141 -2.283; O -3.188 -2.519 -0.620; H -4.132 -2.263 -0.766; H -3.081 -2.751 0.330; O -3.533 0.515 1.374; H -3.317 -0.405 1.154; H -4.211 0.774 0.703; O -2.291 -3.222 1.855; H -1.768 -4.039 1.645; H -2.718 -3.377 2.710"}], "run_times": ["a search by a learned potential (OrbMol-v2, with a cheap continuum), with single points by B3LYP-D4 in C-PCM water in PySCF, 3 runs (3 to 22 atoms): 18 to 353 s each on 8 vCPUs (AMD EPYC).", "relaxation of the likeliest forms by B3LYP-D4 in C-PCM water, in PySCF, 2 runs (19 to 20 atoms): 108 to 412 s each on 8 vCPUs (AMD EPYC).", "a search by a learned potential (OrbMol-v2, with a cheap continuum), with single points and forces by B3LYP-D4 in C-PCM water in PySCF (19 atoms): 164 s on 8 vCPUs (AMD EPYC).", "relaxation of the likeliest forms by B3LYP-D4 in C-PCM water, in PySCF (3 atoms): 17 s on 4 vCPUs (AMD EPYC).", "vibrations by B3LYP-D4 in C-PCM water, in PySCF (3 atoms): 5 s on 4 vCPUs (AMD EPYC).", "def2-TZVPD single points in PySCF, in four functionals in SMD water, and in ωB97M-V also in C-PCM and a vacuum, 6 runs (3 to 20 atoms): 11 to 558 s each on 4 vCPUs (AMD EPYC, Intel Xeon).", "vibrations by B3LYP-D4 in C-PCM water, in PySCF, 4 runs (16 to 30 atoms): 155 to 1,728 s each on 16 vCPUs (AMD EPYC).", "a search of outer waters by a learned potential (OrbMol-v2, with a cheap continuum), 7 runs (55 to 69 atoms): 774 to 1,571 s each on 32 vCPUs (AMD EPYC, Intel Xeon).", "relaxation with outer waters by B3LYP-D4 in C-PCM water, in PySCF, 6 runs (55 to 56 atoms): 706 to 803 s each on 16 vCPUs (AMD EPYC).", "vibrations with outer waters by B3LYP-D4 in C-PCM water, in PySCF, 17 runs (55 to 69 atoms): 1,693 to 4,079 s each on 32 vCPUs (AMD EPYC, Intel Xeon).", "def2-TZVPD single points in PySCF, in three functionals in SMD water, 3 runs (55 atoms): 1,024 to 1,275 s each on 16 vCPUs (AMD EPYC, Intel Xeon).", "def2-TZVPD single points in PySCF, in three functionals in SMD water, 3 runs (56 atoms): 689 to 783 s each on 32 vCPUs (AMD EPYC, Intel Xeon).", "a search by a learned potential (OrbMol-v2, with a cheap continuum), with single points and forces by B3LYP-D4 in C-PCM water in PySCF (36 atoms): 1,313 s on 16 vCPUs (AMD EPYC).", "relaxation of the likeliest forms by B3LYP-D4 in C-PCM water, in PySCF (36 atoms): 1,570 s on 16 vCPUs (AMD EPYC).", "def2-TZVPD single points in PySCF, in four functionals in SMD water, and in ωB97M-V also in C-PCM and a vacuum, 4 runs (30 to 33 atoms): 1,027 to 1,687 s each on 8 vCPUs (AMD EPYC).", "vibrations by B3LYP-D4 in C-PCM water, in PySCF (33 atoms): 1,325 s on 32 vCPUs (AMD EPYC).", "relaxation with outer waters by B3LYP-D4 in C-PCM water, in PySCF (69 atoms): 1,683 s on 32 vCPUs (Intel Xeon).", "def2-TZVPD single points in PySCF, in three functionals in SMD water (69 atoms): 1,495 s on 60 vCPUs (Intel Xeon)."]}